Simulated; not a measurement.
{"conductor": "Al3Ti (D022)", "space_group": "I4/mmm (139)", "shape": "a free-standing wire along [100]", "atoms_in_the_bare_cut's_repeat": "Al15Ti5", "nominal_diameter_nm_at_r²SCAN's_lattice": 1.02, "series": ["The wires of Al3Ti (D022) along [100]"], "about": "The ballistic conductance counts the channels that are open along the current, with the atoms at rest. It's the most that this perfect periodic structure could pass, with ideal contacts, and isn't a resistivity: a real line conducts far less once it's longer than a mean free path, and roughness can scatter its surface's states most.", "method": "Plane-wave PAW DFT in VASP, in r²SCAN, PBEsol and RPBE, at 450 eV, with the datasets Al and Ti_pv, about 11 Å of vacuum and no dipole correction. The structure is r²SCAN's, and in PBEsol and RPBE it's scaled evenly to that method's own bulk volume, without being relaxed again. The self-consistent run, which gives the work function, has a Gaussian smearing of 0.06 eV, and k-points that span 60 Å or more. In its fixed potential we took the bands and their slopes at 51 k-points in r²SCAN, on a mesh that is 3 times as fine near the Fermi level. Our own script then continued each level linearly across its cell of that mesh, found the chemical potential at 300 K, and averaged the number of open channels over the electrons' energies. The bulk's values are calculated likewise, along the same direction. The nominal diameter and cross-section are those of a cylinder that holds the conductor's atoms at the bulk's mean volume for an atom. The excess energy is at 0 K, over as much of the bulk crystal as its atoms make. 1 fΩ m² is 10⁻¹⁵ Ω m², and one quantum is 77.5 µS.", "structure_found_by": "Of the round cuts of about this diameter through the crystal, we took the one that breaks the fewest bonds for its girth and keeps near the formula, by a count of bonds and not by DFT. It keeps r²SCAN's bulk lattice along its axis, in the shortest repeat. PBEsol relaxed all its atoms, both as cut and from a shaken start with no symmetry. The shaken one ended no lower, to within 7 meV, so r²SCAN then relaxed the other. Longer repeats and other packings weren't searched, so it needn't be the lowest form, and a real wire might reconstruct or break up. r²SCAN's relaxation has 0.1 eV of smearing, and k-points that span 80 Å or more. With those it also tried a start with parallel moments and one with mixed signs. The cell is 0.093 eV lower with moments, so it was relaxed again with them, and the other methods start from those. Each method's final run also started from larger moments, whose state is taken, with no further relaxation, if it's over 3 meV lower. r²SCAN was also searched again with its final run's settings, from parallel and mixed moments, and the lowest settled state is taken if it's over 3 meV lower, in that method alone and with no further relaxation. Another magnetic order may be lower still.", "tests": "Our sums gave free electrons' exact conductance within 1% in one, two and three dimensions, but they can miscount at a node or a small gap, usually upwards, unless the mesh there is very fine. Several metals' bulk conductances are within about 1% of those that a second code, our DFT code, gave by another method, and CoSi's and CuAl2's within 3%. A finer mesh moved most tested bulks' by at most about 1%. In six wires, of Cu, Ru, Mo, NiAl, CoSi and NbAs, a cutoff of 600 eV, 5 Å more vacuum or denser k-points in the self-consistent run moved r²SCAN's conductance by at most 1.3%, its excess energy by 0.2% and its work function by 0.09 eV (2%). Two other settings matter more. ", "lab_check": "The conductance hasn't been checked against measurements. The work functions missed our check, on 24 clean faces of ten elements, in films of 1.5 nm or more, against Derry, Kern and Worth's recommended values (as arXiv:1902.07811 quotes them). On average r²SCAN's were 0.28 eV (5.9%) off, PBEsol's 0.20 eV (4.2%) and RPBE's 0.41 eV (8.7%), mostly too low, where our mark was 5%. Their changes between faces were 38 to 43% off, against a mark of 35%, though about 89% had the right sign.", "doubts": ["Some of these results are doubtful; see the notes after them."], "results": {"r²SCAN": {"ballistic_conductance_along": {"[100]": {"in_quanta_of_2e2_over_h": 3.41, "per_area_of_the_cross_section_per_fOhm_m2": 0.323, "the_bulk's_per_fOhm_m2": 0.551, "over_the_bulk's": 0.587, "quanta_with_the_chemical_potential_shifted_by_eV": {"-0.2": 4.84, "-0.1": 4.06, "+0.1": 2.26, "+0.2": 3.41}, "percent_in_the_up_spin": 42, "conductivity_over_the_bulk's_if_all_states_had_one_lifetime": 0.383}}, "density_of_states_at_the_chemical_potential_per_eV_and_atom_of_the_conductor": 0.568, "the_bulk's_density_of_states": 0.395, "work_function_eV": 4.07, "excess_energy_eV_per_atom": 0.757, "excess_energy_per_nominal_surface_J_m2": 1.98, "moments_in_the_atoms'_spheres_muB": {"least": -0.04, "most": 0.94, "sum": 2.79}}, "PBEsol": {"lengths_scaled_by": 0.999, "ballistic_conductance_along": {"[100]": {"in_quanta_of_2e2_over_h": 5.17, "per_area_of_the_cross_section_per_fOhm_m2": 0.491, "the_bulk's_per_fOhm_m2": 0.55, "over_the_bulk's": 0.893, "quanta_with_the_chemical_potential_shifted_by_eV": {"-0.2": 5.24, "-0.1": 5.55, "+0.1": 4.84, "+0.2": 4.13}, "percent_in_the_up_spin": 44, "conductivity_over_the_bulk's_if_all_states_had_one_lifetime": 0.457}}, "density_of_states_at_the_chemical_potential_per_eV_and_atom_of_the_conductor": 0.726, "the_bulk's_density_of_states": 0.424, "work_function_eV": 4.03, "excess_energy_eV_per_atom": 0.779, "excess_energy_per_nominal_surface_J_m2": 2.04, "moments_in_the_atoms'_spheres_muB": {"least": 0.0, "most": 0.28, "sum": 0.87}}, "RPBE": {"lengths_scaled_by": 1.0133, "ballistic_conductance_along": {"[100]": {"in_quanta_of_2e2_over_h": 3.35, "per_area_of_the_cross_section_per_fOhm_m2": 0.31, "the_bulk's_per_fOhm_m2": 0.537, "over_the_bulk's": 0.577, "quanta_with_the_chemical_potential_shifted_by_eV": {"-0.2": 5.7, "-0.1": 4.53, "+0.1": 4.23, "+0.2": 5.78}, "percent_in_the_up_spin": 44, "conductivity_over_the_bulk's_if_all_states_had_one_lifetime": 0.303}}, "density_of_states_at_the_chemical_potential_per_eV_and_atom_of_the_conductor": 0.589, "the_bulk's_density_of_states": 0.438, "work_function_eV": 3.91, "excess_energy_eV_per_atom": 0.669, "excess_energy_per_nominal_surface_J_m2": 1.7, "moments_in_the_atoms'_spheres_muB": {"least": -0.01, "most": 0.6, "sum": 1.77}}}, "agreement_on_the_conductance_per_area": {"[100]": {"range_across_methods_as_percent_of_their_mean": 48, "it_is": "below the bulk's in every method"}}, "inside_the_wire": {"about": "In r²SCAN. The shares of the conductance along [100] weigh each state by its projections on the atoms' spheres, which favour d orbitals.", "a_bond_joins_atoms_of_the_ideal_cut_within_A": 3.24, "percent_of_the_bulk's_bonds_lost": 28, "mean_change_in_a_bond's_length_percent": -1.8, "widest_distance_across_between_nuclei_A": 9.6, "percent_of_atoms_that_lost_a_bond": 70, "percent_of_the_conductance_on_those": 80}, "structure_in_r²SCAN": {"repeat_A": [[3.8223, 0.0, 0.0]], "currents'_directions": {"[100]": [1.0, 0.0, 0.0]}, "atoms_A": [["Ti", 0.0, 5.25, 10.175], ["Al", 1.911, 5.25, 8.003], ["Al", 1.911, 3.355, 10.089], ["Al", 0.0, 3.377, 8.05], ["Al", 1.911, 7.145, 10.089], ["Al", 0.0, 7.123, 8.05], ["Al", 1.911, 5.25, 12.16], ["Al", 0.0, 5.25, 5.922], ["Al", 0.0, 3.272, 12.131], ["Ti", 1.911, 3.287, 5.97], ["Ti", 0.0, 1.43, 10.092], ["Al", 1.911, 1.369, 8.14], ["Al", 0.0, 7.227, 12.132], ["Ti", 1.911, 7.213, 5.97], ["Ti", 0.0, 9.07, 10.093], ["Al", 1.911, 9.131, 8.14], ["Al", 1.911, 1.347, 11.953], ["Al", 0.0, 1.349, 6.376], ["Al", 1.911, 9.153, 11.953], ["Al", 0.0, 9.151, 6.377]], "their_moments_muB": [0.12, -0.01, 0.0, -0.01, 0.0, -0.01, -0.01, 0.0, -0.01, 0.97, 0.51, -0.02, -0.01, 0.97, 0.51, -0.02, -0.02, -0.04, -0.02, -0.04]}, "notes_on_the_results": {"doubts": ["It has moments in r²SCAN, unlike the bulk in these runs. r²SCAN tends to overestimate a metal's moments, so they may be too large or spurious.", "The methods differ by over half on the largest moment, which is part of their spread.", "In r²SCAN a start from larger moments didn't settle or gave no result."]}, "run_times": ["r²SCAN relaxation of a bulk crystal, in VASP, 2 runs (4 atoms): 65 to 144 s each on 16 vCPUs (AMD EPYC).", "r²SCAN bands of a bulk crystal, in VASP (4 atoms): 1,360 s on 32 vCPUs (Intel Xeon).", "PBEsol relaxation of a bulk crystal, in VASP, 2 runs (4 atoms): 24 to 29 s each on 16 vCPUs (AMD EPYC, Intel Xeon).", "PBEsol bands of a bulk crystal, in VASP (4 atoms): 480 s on 32 vCPUs (AMD EPYC).", "RPBE relaxation of a bulk crystal, in VASP, 2 runs (4 atoms): 26 to 50 s each on 16 vCPUs (AMD EPYC).", "RPBE bands of a bulk crystal, in VASP (4 atoms): 1,020 s on 32 vCPUs (AMD EPYC).", "PBEsol relaxation of a wire, in VASP, 2 runs (20 atoms): 106 to 187 s each on 32 vCPUs (AMD EPYC).", "r²SCAN relaxation of a wire, in VASP, 2 runs (20 atoms): 381 to 412 s each on 32 vCPUs (AMD EPYC).", "r²SCAN single point of a wire, in VASP, 5 runs (20 atoms): 176 to 2,283 s each on 32 vCPUs (AMD EPYC).", "r²SCAN relaxation of a wire, in VASP, which ended unfinished (20 atoms): 1,434 s on 32 vCPUs (AMD EPYC).", "r²SCAN bands of a wire, in VASP (20 atoms): 1,408 s on 32 vCPUs (AMD EPYC).", "r²SCAN single point of a bulk crystal, in VASP (4 atoms): 206 s on 16 vCPUs (AMD EPYC).", "PBEsol bands of a wire, in VASP (20 atoms): 819 s on 32 vCPUs (AMD EPYC).", "PBEsol single point of a wire, in VASP (20 atoms): 149 s on 32 vCPUs (AMD EPYC).", "PBEsol single point of a bulk crystal, in VASP (4 atoms): 99 s on 16 vCPUs (AMD EPYC).", "RPBE bands of a wire, in VASP (20 atoms): 817 s on 32 vCPUs (AMD EPYC).", "RPBE single point of a wire, in VASP (20 atoms): 93 s on 32 vCPUs (AMD EPYC).", "RPBE single point of a bulk crystal, in VASP (4 atoms): 77 s on 16 vCPUs (AMD EPYC)."]}